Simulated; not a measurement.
{"material": "amorphous Al₂SiO₅", "defect": "interstitial Na", "method": "These results are calculated by density functional theory, in the hybrid HSE06 unless a key names another functional. The film is modelled by 6 periodic cells, with no surface, which were chosen from 8 for a low energy, a wide gap and few dangling bonds. First the learned potential PET-MAD-S 1.6 quenched them from the melt at about 70 K/ps, with springs to keep hot anions from pairing. r²SCAN then aged each by keeping whichever of over 100 local disturbances lowered it, and r²SCAN+rVV10 relaxed it to zero stress. Plain r²SCAN then relaxed its atoms once more. Each site is a random hollow of a cell. The film only relaxes about the defect, and isn't melted or annealed with it, so an impurity that was there during growth may be bonded otherwise. The search can move the defect by a bond or more, and to another place at each charge. Our plane-wave PAW DFT code relaxed each charge at fixed volume and spin, first in r²SCAN (500 eV) from distorted starts and from the neighbouring charges' structures, and then in HSE06 (450 eV) from the best of those, at the k-point (¼, ¼, ¼), with Γ too for the band edges. Spin–orbit coupling and zero-point motion are left out. Charged cells have Kumagai and Oba's correction, and vertical levels that of Gake et al., both in our own code, with the film's dielectric constants from perturbation theory in r²SCAN, at Γ in one to three of its cells.", "known_error": "In our tests, mostly on vacancies, H and main-group guests in oxides and nitrides, a site's thermodynamic level in HSE06 moved by 0.05 eV in VASP at the same structures (root mean square), by 0.2 in a cell four times as large, and by 0.2 with 60% more starts, which moved a mean of six sites by 0.1. Most hardly moved, and a few by 1 eV or more. Those starts moved HSE06's vertical levels by 0.4 eV, and formation energies in both HSE06 and r²SCAN by 0.2, apart from two sites in Si₃N₄. Where we compared them, HSE06's gaps of such cells lay from about 1.5 eV under measured ones (SiO₂ and AlN) to about 1 over (Nb₂O₅), so whether a level near an edge is in a real film's gap isn't settled.", "check_against_measurements": "In HSE06, eleven vertical levels in amorphous oxides were 0.9 eV from measured absorption, photoemission and detrapping energies (root mean square), which misses our bar of 0.6, though an absorption also has the attraction that these leave out. The error in a change was 1.2 eV, against 2.1 for predicting none. HSE06's thermodynamic levels in two silicate glasses failed against redox potentials in melts: under 80% of pairs were in order, and changes were worse than predicting none. A melt compensates each charge and these cells don't, and the errors follow the defect's charge, by about 1 eV for each unit.", "warnings": ["Some of these results are doubtful; see the notes after them."], "definitions": "A level is the Fermi level at which two relaxed charges are equal in energy, whatever barrier lies between them. A vertical level keeps the atoms of its first charge, and has no attraction between electron and hole. Each method's edges are its own highest filled and lowest empty levels of the same cell with nothing added. They can be tail states, and they and the film's own traps can lie on the miscoordinated atoms that a fast quench leaves. U is the level at which a charge gains an electron less that at which it loses one. It is given only at sites where every carrier is on or beside the defect, and the spin on the Na changes in both steps with no bond between anions made or broken, so its mean needn't be the difference of the mean levels. A carrier counts as spread if under about half of it lies in a sphere of 15 atoms' volume. So small a cell can't hold a shallow, hydrogen-like state. A state with no unpaired electron is spin-restricted. Each method has its own state of each charge, which is the lowest that it found, except that one with a spread carrier has to be 0.7 eV lower to count, and one with a carrier trapped elsewhere 0.5 eV. Charges that weren't tried can be lower, as the film itself can trap further carriers. A bond is any contact within 0.45 Å of the covalent radii's sum that no third atom bridges at over 80°. Formation energies have the Fermi level at the method's own valence edge, and exchange atoms with bcc Na. They leave out what the glass itself gained, where undoing the defect shows a gain. If the Na held all the change, its formal valence would be the charge. An atom's spin or share is that in its Voronoi cell.", "charges_tried": ["+1", "0"], "site": "5 of 6", "place_angstrom": [9.15, 3.29, 2.71], "the_host_cells_atoms_by_number_of_bonds_in_r2scan": {"Al": {"4": 16, "5": 10, "6": 2}, "O": {"2": 27, "3": 42, "4": 1}, "Si": {"4": 12, "5": 2}}, "structure_before_relaxing_made_from_the_r2scan_host": {"lattice_angstrom": [[11.009, -0.311, -0.228], [-0.307, 11.011, 0.206], [-0.23, 0.211, 10.823]], "positions_angstrom": {"Al1": [6.0, 6.7, 10.81], "Al2": [8.06, 6.81, 1.91], "Al3": [0.37, 4.8, 1.29], "Al4": [4.64, 6.06, 7.25], "Al5": [0.9, 2.07, 6.9], "Al6": [4.63, 9.27, 8.98], "Al7": [7.12, 8.75, 8.77], "Al8": [1.11, 8.43, 4.56], "Al9": [6.62, 0.71, 7.56], "Al10": [6.3, 3.85, 6.67], "Al11": [0.59, 6.85, 8.9], "Al12": [0.05, 7.91, 0.75], "Al13": [3.4, 9.08, 6.55], "Al14": [-0.31, 6.62, 5.74], "Al15": [2.68, 6.53, 0.57], "Al16": [4.84, 7.39, 2.57], "Al17": [1.22, 1.0, 9.64], "Al18": [4.71, 1.25, 10.15], "Al19": [0.21, 3.63, 4.38], "Al20": [6.1, 2.86, 4.04], "Al21": [9.0, 5.83, 9.9], "Al22": [4.12, 9.52, 1.2], "Al23": [1.09, 2.27, 1.63], "Al24": [0.47, 10.27, 6.88], "Al25": [3.29, 3.5, 5.77], "Al26": [4.14, 1.19, 2.29], "Al27": [9.71, 8.65, 3.17], "Al28": [2.98, 5.96, 4.7], "O29": [5.08, 4.39, 8.02], "O30": [6.64, 10.28, 4.28], "O31": [3.37, 5.22, 1.55], "O32": [9.57, 10.31, 3.63], "O33": [1.33, 3.64, 0.29], "O34": [3.64, 7.84, 1.3], "O35": [0.73, 3.86, 2.71], "O36": [11.27, 4.82, 8.83], "O37": [3.42, 10.2, 7.92], "O38": [9.53, 7.81, 12.54], "O39": [-0.74, 7.38, 10.05], "O40": [7.59, 7.9, 7.38], "O41": [7.44, 3.87, 5.0], "O42": [5.1, 1.23, 8.37], "O43": [0.92, 9.38, 3.14], "O44": [0.21, 7.14, 7.27], "O45": [4.15, 7.03, 4.07], "O46": [3.03, 1.08, 9.53], "O47": [4.92, 1.11, 3.83], "O48": [6.05, 10.01, 8.21], "O49": [10.23, 1.93, 3.92], "O50": [1.41, 6.71, 4.77], "O51": [5.23, 3.67, 2.74], "O52": [3.39, 5.31, 6.29], "O53": [10.36, 1.86, 0.96], "O54": [8.44, 0.55, 7.99], "O55": [6.32, 5.76, 6.58], "O56": [4.77, 2.99, 10.34], "O57": [8.71, 6.09, 5.76], "O58": [4.83, 5.66, 10.19], "O59": [2.82, 4.45, 9.2], "O60": [7.4, 10.8, 1.78], "O61": [1.57, 0.4, 7.8], "O62": [1.4, 3.33, 5.67], "O63": [1.69, 9.21, 6.05], "O64": [8.33, 5.56, 3.1], "O65": [8.27, 5.51, 8.35], "O66": [9.5, 4.51, 11.1], "O67": [4.2, 7.79, 7.51], "O68": [3.07, 4.32, 4.02], "O69": [7.25, 2.01, 3.01], "O70": [2.05, 7.24, 9.79], "O71": [1.07, 2.61, 8.75], "O72": [1.05, 0.82, 2.86], "O73": [1.0, 6.44, 1.28], "O74": [7.39, 2.65, 7.45], "O75": [6.27, 0.85, 5.9], "O76": [1.58, 0.84, 0.61], "O77": [9.24, 2.78, 9.27], "O78": [4.27, 9.83, 5.28], "O79": [5.08, 3.29, 5.51], "O80": [5.79, 8.08, 9.75], "O81": [0.28, 11.6, 5.72], "O82": [7.87, 8.38, 2.93], "O83": [10.21, 4.68, 4.69], "O84": [-0.73, 11.54, 9.81], "O85": [3.08, 2.0, 6.83], "O86": [10.14, 2.19, 6.81], "O87": [8.45, 9.37, 9.63], "O88": [7.81, 2.2, 0.4], "O89": [6.2, 6.7, 1.74], "O90": [7.98, 6.28, 0.12], "O91": [10.38, 7.8, 4.56], "O92": [9.98, 9.68, 7.44], "O93": [5.42, 9.14, 2.36], "O94": [0.95, 9.41, 0.73], "O95": [3.01, 2.53, 2.1], "O96": [3.02, 10.62, 2.09], "O97": [5.51, 1.0, 1.14], "O98": [4.38, 10.29, 10.47], "Si99": [3.69, 4.0, 2.53], "Si100": [7.77, 6.37, 7.09], "Si101": [7.14, 1.33, 1.6], "Si102": [8.93, 2.17, 7.82], "Si103": [6.91, 9.68, 2.84], "Si104": [8.55, 4.94, 4.53], "Si105": [4.4, 4.27, 9.52], "Si106": [9.3, 10.37, 8.72], "Si107": [1.29, 10.52, 1.91], "Si108": [3.41, 0.83, 7.93], "Si109": [1.3, 4.02, 9.49], "Si110": [9.34, 2.64, 0.05], "Si111": [5.34, 10.96, 4.97], "Si112": [10.85, 0.48, 3.82], "Na113": [9.15, 3.29, 2.71]}}, "gap_in_hse06_ev": 5.68, "gap_in_r2scan_ev": 4.56, "levels": [{"charges": "+1/0", "above_valence_edge_in_hse06_ev": 5.18, "below_conduction_edge_in_hse06_ev": 0.5, "above_valence_edge_in_r2scan_ev": 4.27, "notes_on_hse06": ["Here a carrier lies mainly on the film's atoms beyond the defect's first neighbours at charge 0, in a trap that the film has anyway or that the defect made."]}], "states_in_hse06": [{"charge": "+1", "unpaired_electrons": 0, "lowest_of_the_charges_tried_at_fermi_levels": "below 5.18 eV", "formation_energy_in_r2scan_ev": -3.75, "correction_included_in_hse06_ev": 0.39, "bonds_of_the_added_Na": "O at 2.17, O at 2.23, O at 2.44, O at 2.48, O at 2.63, O at 2.65, O at 2.68 Å", "unpaired_electrons_tried_in_either_method": [0], "starts": {"HSE06": 1, "r²SCAN": 7}, "largest_force_ev_per_angstrom": 0.037, "relaxed_positions_of_atoms_that_moved_over_0.15_angstrom": {"Na113": [9.0, 3.16, 2.56]}}, {"charge": "0", "unpaired_electrons": 1, "carriers": "some trapped elsewhere in the film", "lowest_of_the_charges_tried_at_fermi_levels": "above 5.18 eV", "formation_energy_in_r2scan_ev": 0.53, "bonds_of_the_added_Na": "O at 2.17, O at 2.21, O at 2.45, O at 2.46, O at 2.63, O at 2.65, O at 2.68 Å", "atoms_with_most_spin": [{"atom": "Al8", "spin": 0.25, "from_the_added_atom_angstrom": 6.1, "bonds": "O at 1.79, O at 1.80, O at 1.82, O at 1.85 Å"}, {"atom": "Al13", "spin": 0.21, "from_the_added_atom_angstrom": 8.3, "bonds": "O at 1.72, O at 1.81, O at 1.85, O at 1.85 Å"}], "unpaired_electrons_tried_in_either_method": [1], "starts": {"HSE06": 2, "r²SCAN": 15}, "largest_force_ev_per_angstrom": 0.024, "relaxed_positions_of_atoms_that_moved_over_0.15_angstrom": {"Al13": [3.32, 8.98, 6.44], "O45": [4.38, 6.76, 4.01], "O50": [1.33, 6.56, 4.71], "O58": [4.91, 5.57, 10.29], "Na113": [9.0, 3.18, 2.57]}}], "notes_on_the_results": {"warnings": ["HSE06 often shares a hole between two O in silica, as at five of our six sites of Al there, where spin resonance finds it on one."]}}